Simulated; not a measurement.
{"formula": "Sr12RhBi6", "space_group": "R-3", "property": "magnetic ground state among collinear orders", "method": {"name": "r²SCAN+rVV10", "program": "dft", "known_error": "On metals with no moment on V to Ni or in an f shell in our tests, it told rightly whether a magnet has a net moment or is an antiferromagnet in 4 of 7, gave moments to 7 of 18 that have no magnetic order, and made weak magnets' moments several times too large. Its competing phases and elements may have used any of our builds. Put on one zero, their energies agreed within 0.13 meV per atom in nine of ten, but about one magnetic run in fifty ended in another state."}, "notes": ["The values with spin–orbit coupling rest on a further run, with no atom moved and the spins started along c. All the others leave it out.", "r²SCAN+rVV10 can give a metal moments that are too large, or that the real one lacks, and can choose the wrong order."], "caution": "Some of these results are doubtful; see the notes after them.", "structure": {"cell": {"a": 14.381, "c": 13.555}, "sites": [["Sr", "18f", 0.0337, 0.2103, 0.3975], ["Sr", "18f", 0.0497, 0.1942, 0.8869], ["Rh", "3a", 0, 0, 0], ["Bi", "18f", 0.0499, 0.2739, 0.649]], "relaxed_in": "r²SCAN+rVV10", "starting_structure": "a calculated one from the Alexandria database"}, "values": {"magnetic_order": "ferromagnetic", "kind_of_order_is_decided_in_this_method": false, "net_moment_μB_per_formula_unit": 0.83, "magnetisation_T": 0.012, "spin_polarisation_at_fermi_level_percent": -19, "with_spin_orbit": {"net_spin_moment_μB_per_formula_unit": 0.84}, "without_it_on_the_same_k_points": {"net_spin_moment_μB_per_formula_unit": 0.88}, "list_of_orders": [{"order": "parallel spins", "energy_meV_per_magnetic_atom": 0}, {"order": "no moments", "energy_meV_per_magnetic_atom": 29}]}, "ground_state": {"method": "r²SCAN+rVV10", "program": "dft", "energy_above_hull_meV_per_atom": 107}, "notes_on_the_results": {"notes": ["By their coarse meshes of k-points, the list's energies can be several meV off.", "The polarisation is averaged over about 0.1 eV, and is negative since it favours the minority spin.", "The magnetic order is undecided, since no order with opposed spins was tried. The values are for parallel spins. The moment lies between the atoms.", "This is the lowest state found from two collinear starts. The list's distances and energies, per magnetic atom, are from rougher runs with fewer k-points, on the structure relaxed from parallel spins. With the two compared states relaxed and with the full k-points, the best other state lies 29 meV per magnetic atom higher. Most of the moment lies outside the spheres of the atoms that count as magnetic, so these energies aren't couplings between those atoms' spins. The atoms that count as magnetic here are half of the Sr."]}}